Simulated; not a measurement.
{"formula": "WCr8", "space_group": "I4/mmm", "property": "relaxed structure and formation energy", "method": {"name": "r²SCAN", "program": "dft", "known_error": "On magnetic metals in our tests, it missed measured formation enthalpies by 0.08 eV per atom and volumes by 2% on average. Its competing phases and elements may have used any of our builds. Put on one zero, their energies agreed within 0.13 meV per atom in nine of ten, but about one magnetic run in fifty ended in another state."}, "notes": ["A learned potential took the relaxation's first steps, and DFT finished it. No distortion of lower symmetry was looked for, except any that an order of spins or orbitals brings, so the crystal may be unstable against one.", "The values with spin–orbit coupling rest on a further run, with no atom moved and the spins started along c. All the others leave it out.", "The hull is built from a list of measured and predicted phases of these elements, in the same method. Most of those were relaxed by a learned potential and then loosely by DFT, which in a few left the potential's cell as it was.", "In our tests the cohesive energies of 22 transition metals missed by 0.4 eV per atom on average, and a compound carries its elements' errors in proportion.", "The states at the Fermi level are averaged over about 0.1 eV.", "A label such as Cr1 counts that element's sites, in the structure's order.", "The formation energy is relative to bcc W and antiferromagnetic bcc Cr.", "Our list of phases has no other structure of this formula, so none was compared.", "r²SCAN puts the magnetic metals Cr, Fe and Co too low in energy beside many of their compounds, so one that has been made can seem unstable, most of all where that element is among its competing phases. In our tests, the formation energies of CoSb, Co₂P, Zr₂Co, HfCo₂, FeGe, FeSi and Cr₃Si lay about 0.1 to 0.2 eV per atom above measured ones, but those of Pt's alloys with Cr or Fe (CrPt₃, FePt, FePt₃ and Fe₃Pt) lay about as far below.", "The magnetic orders were compared without spin–orbit coupling, which is strong on W, and can change which is lowest.", "r²SCAN can give a metal moments that are too large, or that the real one lacks, and can choose the wrong order."], "structure": {"cell": {"a": 8.924, "c": 2.982}, "sites": [["W", "2a", 0, 0, 0], ["Cr", "8h", 0.3325, 0.3325, 0], ["Cr", "8i", 0.3351, 0, 0]], "relaxed_in": "r²SCAN", "before_relaxation": {"source": "a calculated one from the Alexandria database", "space_group": "I4/mmm", "cell": {"a": 8.68, "c": 2.902}, "sites": [["W", "2a", 0, 0, 0], ["Cr", "8h", 0.3285, 0.3285, 0], ["Cr", "8i", 0.337, 0, 0]]}}, "values": {"formation_energy_eV_per_atom": 0.074, "energy_above_hull_meV_per_atom": 74, "cohesive_energy_eV_per_atom": 3.91, "band_gap_eV": 0.0, "states_at_fermi_level_per_eV_per_atom": 0.15, "unenhanced_sommerfeld_coefficient_mJ_per_K2_per_mol_of_atoms": 0.36, "density_g_per_cm3": 8.39, "volume_Å3_per_atom": 13.19, "magnetic_order": "antiferromagnetic", "kind_of_order_is_decided_in_this_method": true, "net_moment_μB_per_formula_unit": 0.0, "formation_energy_with_spin_orbit_eV_per_atom": 0.077, "band_gap_with_spin_orbit_eV": 0.0, "states_at_fermi_level_with_spin_orbit_per_eV_per_atom": 0.16, "dimensions_of_bonding": 3, "is_polar": false, "nearest_neighbours_Å": {"Cr–Cr": 2.56, "W–Cr": 2.59}, "neighbours": {"W": "12 Cr (8 at 2.59 and 4 at 2.99 Å) and 2 W at 2.98 Å", "Cr1": "12 Cr (6 at 2.56 to 2.59 and 6 at 2.97 to 2.99 Å) and 2 W at 2.59 Å", "Cr2": "13 Cr (8 at 2.56 to 2.59 and 5 at 2.94 to 2.98 Å) and 1 W at 2.99 Å"}, "lowest_mixture_of_other_formulas": [{"formula": "Cr", "share_of_atoms": 0.889}, {"formula": "W", "share_of_atoms": 0.111}], "energy_above_that_mixture_meV_per_atom": 74}, "notes_on_the_results": {"notes": ["Its electrons could fill whole bands, but these overlap the next by at least 0.75 eV."]}, "run_times": {"relaxation_and_ground_state": ["The learned potential PET-OMat, first guess at the structure, which DFT may not use (9 atoms): 8 s on 4 vCPUs (AMD EPYC).", "r²SCAN single point, 30 runs: from 4 s (9 atoms, 320 k-points, light settings) to 54 s (9 atoms, 375 k-points, spin-polarised, light settings) on 4 vCPUs, summing to 12 min.", "r²SCAN single point, 5 runs (spin-polarised, light settings): from 12 s (18 atoms, 160 k-points) to 22 s (9 atoms, 375 k-points) on 16 vCPUs, summing to 80 s.", "r²SCAN relaxation, 4 runs: from 20 s (9 atoms, 375 k-points, 6 steps) to 52 s (9 atoms, 375 k-points, spin-polarised, 7 steps) on 4 vCPUs, summing to 2.3 min.", "r²SCAN single point, 11 runs (spin-polarised, light settings): from 71 s (18 atoms, 160 k-points) to 9.9 min (9 atoms, 375 k-points) on 4 vCPUs, summing to 60 min.", "r²SCAN single point, 3 runs (9 atoms, 375 k-points, spin-polarised, light settings): 64 s to 3.6 min each on 16 vCPUs, summing to 6.1 min.", "r²SCAN single point, 2 runs (spin-polarised, light settings): 11 s (9 atoms, 375 k-points) and 16 s (18 atoms, 160 k-points) on one H100 GPU.", "r²SCAN single point with band energies (18 atoms, 352 k-points, bands at 106 k-points, spin-polarised): 20 s on 16 vCPUs (AMD EPYC).", "r²SCAN single point with density of states (18 atoms, 108 k-points, 864-point k-mesh for the density of states, spin-polarised): 50 s on 4 vCPUs (Intel Xeon 6975P-C).", "r²SCAN+SOC single point with density of states (18 atoms, 108 k-points, 864-point k-mesh for the density of states): 5.6 min on 16 vCPUs (AMD EPYC).", "Together these used 8.5 vCPU-hours and 27 s of an H100."]}}